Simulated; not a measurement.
{"material": "amorphous Al₀.₅B₀.₅O₀.₆N₀.₆ on Si", "family": "amorphous insulators on silicon, germanium and other cubic channels", "design": {"channel": "Si", "host": "B", "guest": "Al", "share": 0.5, "nitrogen": 0.5}, "what": "one periodic stack of amorphous Al₀.₅B₀.₅O₀.₆N₀.₆ and Si(001), with two interfaces", "formula": "Al36B36N50O49Si88", "method": "A stack is periodic, with two abrupt interfaces on Si(001), and has no native oxide, interlayer, hydrogen or fixed charge. The insulator has just enough extra anions to take the electrons of the faces' cut bonds. The insulator was melted and quenched between the faces by the learned potential PET-MAD, with every mass set to 25 u, under restraints that keep the channel whole, its back bonds free of anions, the anions apart and the film unpolarised. Then r²SCAN relaxed it for up to about eight steps at one k-point, with the channel's inner planes held, and lined up the two sides by the potentials at their atoms. The insulator's edges are medians over 6 cells of the glass alone, which PET-MAD quenched and r²SCAN relaxed. They are from PBE0 with 1/ε∞ of exact exchange, in one snapshot of PET-MAD's zero-point and 300 K vibrations. The channel's edges are HSE06's at r²SCAN's lattice, with the valence edge raised as spin–orbit coupling raises r²SCAN's. The code is our DFT code, but for the channel's lattice and spin–orbit shift and the glass's ε∞, which are VASP's.", "check_against_measurements": {"summary": "This method failed its check, against internal photoemission from one group on 12 channels and photoemission from seven groups on silicon. Between channels, a change in the insulator's conduction edge over the channel's valence edge was 0.68 eV off (root mean square), where 0.5 was allowed and predicting no change gives 0.70. A change of insulator was 0.69 eV off for electrons, against 0.64, and 0.87 for holes, against 0.92. Without silica, both were about twice as far off as predicting no change. Against internal photoemission, the conduction edges of insulators other than silica lay 0.5 eV too low on silicon, on average, and 0.5 eV too high on germanium. Barriers for holes were 0.7 eV too high on average, and Al₂O₃'s and HfO₂'s on silicon 0.9 to 2.3 eV too high. Nine of the alloy channels weren't compared, SiGe among them. The channel's gap, which the barrier for electrons subtracts, is unchecked, as are the density, the permittivity and the bonds.", "properties": {}}, "caveats": ["The potential feels no long-range field, and it sets where the ions near the interface end up, and so the interface's dipole. Melting eight pairs again in r²SCAN moved their mean barriers by up to 0.7 eV, and the standard errors leave that out.", "A stack has a gap if r²SCAN gives it over 0.3 eV at its one k-point. The others are averaged in, and the mean is unsound if they are the majority.", "By our own rule, a cell is partly crystallised if its cations' strongest Bragg peak is over half a perfect crystal's. Glassy ones have 0.15 to 0.4 of it, and some lie between.", "The hybrid's gaps of these glasses can miss those of real films by about 2 eV either way. Silica's is 9.9 eV against a measured 8.9 (Afanas'ev and Stesmans, 2000)."], "against_photoemission": "This very pair wasn't compared. In the check's Al₂O₃ on Si, the insulator's conduction edge over the channel's valence edge is 1.37 eV below the median of 4 series of measurements (whose values span 0.6 eV), and the barrier for holes is 1.87 eV above the median of 6 series of measurements (whose values span 1.0 eV). In the check's AlN on Si, the insulator's conduction edge over the channel's valence edge is 1.70 eV below one group's measured value, and the barrier for holes is 0.53 eV below what follows from that group's gap of the insulator. In the check's Al₂Hf₂O₇ on Si, the insulator's conduction edge over the channel's valence edge is 0.76 eV below one group's measured value, and the barrier for holes is 1.77 eV above one group's measured value. In the check's AlLaO₃ on Si, the insulator's conduction edge over the channel's valence edge is within 0.1 eV of one group's measured value, and the barrier for holes is 0.36 eV above what follows from that group's gap of the insulator. Nitrogen moves the valence edge, and this design may miss by another amount.", "this_stack": {"electron_barrier_ev": 0.823, "hole_barrier_ev": 3.875, "r2scan_gap_at_one_k_point_ev": 0.883}, "mean_of_all_stacks": {"electron_barrier_ev": 1.905, "hole_barrier_ev": 2.786, "percent_with_a_gap": 80.0}, "partly_crystallised": false, "strongest_bragg_peak_of_the_cations": 0.124, "mean_atom_of_the_channel_faces": {"bonds_to_insulator_anions": 1.938, "bonds_to_insulator_cations": 0.125, "bonds_along_the_face": 0.0, "share_with_under_four_bonds": 0.125}, "largest_force_left_ev_angstrom": 0.073, "quench_ps": 14.1, "structure_from_learned_potential": {"lattice_angstrom": [[10.88, 0.0, 0.0], [0.0, 10.88, 0.0], [0.0, 0.0, 31.695]], "sites_fractional": [["Si", 0.9611, 0.0008, 0.4251], ["Si", 0.2873, 0.2669, 0.4487], ["Si", 0.9819, 0.4899, 0.42], ["Si", 0.2669, 0.7824, 0.4315], ["Si", 0.4984, 0.9786, 0.4362], ["Si", 0.7715, 0.2719, 0.4245], ["Si", 0.4664, 0.4694, 0.42], ["Si", 0.7573, 0.7972, 0.4384], ["Si", 0.1397, 0.3676, 0.3915], ["Si", 0.3821, 0.1307, 0.3959], ["Si", 0.1149, 0.8804, 0.3892], ["Si", 0.3684, 0.6349, 0.3875], ["Si", 0.6292, 0.3809, 0.384], ["Si", 0.8698, 0.1344, 0.3781], ["Si", 0.6218, 0.8742, 0.3863], ["Si", 0.8681, 0.6498, 0.391], ["Si", 0.0088, 0.2573, 0.3428], ["Si", 0.2523, 0.0061, 0.3482], ["Si", 0.0012, 0.7532, 0.3443], ["Si", 0.2495, 0.4991, 0.3451], ["Si", 0.4981, 0.2482, 0.3454], ["Si", 0.745, 0.998, 0.342], ["Si", 0.4996, 0.7492, 0.3435], ["Si", 0.7541, 0.5118, 0.3446], ["Si", 0.125, 0.125, 0.3004], ["Si", 0.375, 0.375, 0.3004], ["Si", 0.125, 0.625, 0.3004], ["Si", 0.375, 0.875, 0.3004], ["Si", 0.625, 0.125, 0.3004], ["Si", 0.875, 0.375, 0.3004], ["Si", 0.625, 0.625, 0.3004], ["Si", 0.875, 0.875, 0.3004], ["Si", 0.0, 0.0, 0.2574], ["Si", 0.25, 0.25, 0.2574], ["Si", 0.0, 0.5, 0.2574], ["Si", 0.25, 0.75, 0.2574], ["Si", 0.5, 0.0, 0.2574], ["Si", 0.75, 0.25, 0.2574], ["Si", 0.5, 0.5, 0.2574], ["Si", 0.75, 0.75, 0.2574], ["Si", 0.125, 0.375, 0.2145], ["Si", 0.375, 0.125, 0.2145], ["Si", 0.125, 0.875, 0.2145], ["Si", 0.375, 0.625, 0.2145], ["Si", 0.625, 0.375, 0.2145], ["Si", 0.875, 0.125, 0.2145], ["Si", 0.625, 0.875, 0.2145], ["Si", 0.875, 0.625, 0.2145], ["Si", 0.0, 0.25, 0.1716], ["Si", 0.25, 0.0, 0.1716], ["Si", 0.0, 0.75, 0.1716], ["Si", 0.25, 0.5, 0.1716], ["Si", 0.5, 0.25, 0.1716], ["Si", 0.75, 0.0, 0.1716], ["Si", 0.5, 0.75, 0.1716], ["Si", 0.75, 0.5, 0.1716], ["Si", 0.125, 0.125, 0.1287], ["Si", 0.375, 0.375, 0.1287], ["Si", 0.125, 0.625, 0.1287], ["Si", 0.375, 0.875, 0.1287], ["Si", 0.625, 0.125, 0.1287], ["Si", 0.875, 0.375, 0.1287], ["Si", 0.625, 0.625, 0.1287], ["Si", 0.875, 0.875, 0.1287], ["Si", 0.0043, 0.9989, 0.0837], ["Si", 0.2507, 0.2496, 0.0848], ["Si", 0.0024, 0.5021, 0.0853], ["Si", 0.2447, 0.7529, 0.0841], ["Si", 0.5074, 0.9926, 0.0895], ["Si", 0.7521, 0.2498, 0.0897], ["Si", 0.4962, 0.5022, 0.0858], ["Si", 0.7542, 0.7484, 0.0855], ["Si", 0.1213, 0.3732, 0.0416], ["Si", 0.3899, 0.1192, 0.0487], ["Si", 0.1257, 0.8777, 0.0358], ["Si", 0.3681, 0.6234, 0.0422], ["Si", 0.6277, 0.3715, 0.0486], ["Si", 0.8797, 0.1368, 0.0466], ["Si", 0.6295, 0.8751, 0.0445], ["Si", 0.8906, 0.6399, 0.0414], ["Si", 0.9691, 0.2779, 0.9979], ["Si", 0.2857, 0.9912, 0.0023], ["Si", 0.0305, 0.7328, 0.9854], ["Si", 0.2265, 0.5123, 0.9985], ["Si", 0.5411, 0.2148, 0.0075], ["Si", 0.7513, 0.0174, 0.0064], ["Si", 0.4769, 0.7735, 0.0044], ["Si", 0.7717, 0.486, 0.0127], ["B", 0.5615, 0.7573, 0.9203], ["B", 0.9432, 0.3771, 0.4793], ["O", 0.4337, 0.3139, 0.8887], ["Al", 0.4799, 0.6272, 0.5581], ["O", 0.1846, 0.3885, 0.5723], ["N", 0.4154, 0.5895, 0.6706], ["Al", 0.5159, 0.6153, 0.7153], ["B", 0.9546, 0.9196, 0.7646], ["N", 0.8837, 0.5765, 0.7478], ["N", 0.3554, 0.5185, 0.8782], ["B", 0.284, 0.639, 0.5046], ["Al", 0.3344, 0.4229, 0.5623], ["O", 0.7703, 0.1412, 0.6703], ["N", 0.6328, 0.0074, 0.7431], ["N", 0.0073, 0.7959, 0.8504], ["O", 0.7159, 0.8387, 0.8235], ["N", 0.6737, 0.6459, 0.6965], ["Al", 0.5571, 0.3386, 0.5894], ["N", 0.7229, 0.8605, 0.6601], ["O", 0.0206, 0.2078, 0.9567], ["Al", 0.2687, 0.0422, 0.7148], ["Al", 0.2598, 0.5432, 0.6684], ["B", 0.7123, 0.6344, 0.5072], ["Al", 0.3079, 0.27, 0.8491], ["B", 0.7154, 0.2598, 0.7941], ["O", 0.236, 0.2122, 0.8969], ["N", 0.6946, 0.7454, 0.4867], ["Al", 0.9091, 0.1441, 0.6395], ["B", 0.94, 0.7732, 0.5447], ["O", 0.3832, 0.8821, 0.9849], ["Al", 0.7898, 0.523, 0.7014], ["N", 0.7824, 0.3697, 0.6752], ["N", 0.5279, 0.8682, 0.8993], ["O", 0.2284, 0.3834, 0.6556], ["Al", 0.2972, 0.8155, 0.7815], ["B", 0.9055, 0.3813, 0.6584], ["O", 0.3231, 0.9981, 0.54], ["N", 0.1584, 0.7038, 0.795], ["B", 0.4813, 0.9753, 0.9113], ["N", 0.2702, 0.4489, 0.9525], ["B", 0.9338, 0.5786, 0.5044], ["N", 0.233, 0.2158, 0.4966], ["Al", 0.3682, 0.4131, 0.7653], ["N", 0.7893, 0.1639, 0.7754], ["O", 0.3835, 0.7339, 0.8241], ["B", 0.302, 0.4955, 0.9166], ["N", 0.7947, 0.9716, 0.8926], ["N", 0.9325, 0.7505, 0.5887], ["B", 0.2532, 0.3033, 0.6889], ["O", 0.0336, 0.064, 0.5413], ["N", 0.4545, 0.7964, 0.5438], ["N", 0.9489, 0.9987, 0.6195], ["N", 0.4251, 0.9799, 0.7067], ["O", 0.8221, 0.6017, 0.835], ["N", 0.8635, 0.3867, 0.9821], ["B", 0.6743, 0.0967, 0.7732], ["N", 0.245, 0.1773, 0.6813], ["O", 0.42, 0.2724, 0.5626], ["N", 0.5764, 0.9815, 0.4848], ["B", 0.1466, 0.2266, 0.7764], ["N", 0.8321, 0.934, 0.4476], ["N", 0.4529, 0.9183, 0.6267], ["O", 0.8512, 0.95, 0.9758], ["Al", 0.0822, 0.9585, 0.8482], ["B", 0.919, 0.0105, 0.5334], ["O", 0.0089, 0.5023, 0.4786], ["N", 0.3707, 0.8932, 0.4464], ["N", 0.6045, 0.1786, 0.8005], ["Al", 0.8471, 0.7577, 0.8243], ["N", 0.7296, 0.3879, 0.798], ["O", 0.4364, 0.7204, 0.7545], ["O", 0.1616, 0.6638, 0.8842], ["B", 0.241, 0.1082, 0.6439], ["N", 0.3876, 0.383, 0.4514], ["N", 0.6726, 0.692, 0.9036], ["Al", 0.3548, 0.8901, 0.582], ["O", 0.2482, 0.085, 0.9632], ["B", 0.8987, 0.7018, 0.7413], ["Al", 0.8336, 0.8758, 0.61], ["N", 0.8086, 0.544, 0.5134], ["O", 0.0296, 0.0839, 0.4596], ["B", 0.5037, 0.9815, 0.7415], ["Al", 0.9394, 0.1283, 0.7628], ["N", 0.1676, 0.2851, 0.8156], ["O", 0.9947, 0.3387, 0.8627], ["O", 0.2181, 0.1197, 0.7648], ["N", 0.0277, 0.0036, 0.7924], ["N", 0.4612, 0.4834, 0.5979], ["N", 0.9788, 0.2931, 0.6371], ["Al", 0.3699, 0.222, 0.9314], ["B", 0.7156, 0.4727, 0.5376], ["O", 0.9433, 0.5083, 0.6682], ["O", 0.054, 0.0121, 0.8999], ["N", 0.1314, 0.6255, 0.644], ["B", 0.0496, 0.7577, 0.8076], ["Al", 0.7294, 0.0467, 0.4764], ["N", 0.2019, 0.1401, 0.6018], ["O", 0.0244, 0.4567, 0.8018], ["B", 0.8052, 0.0941, 0.8857], ["Al", 0.683, 0.8613, 0.8751], ["N", 0.7233, 0.5398, 0.9636], ["B", 0.4613, 0.4333, 0.8768], ["Al", 0.1347, 0.305, 0.6137], ["Al", 0.3553, 0.8717, 0.5023], ["O", 0.447, 0.0821, 0.9161], ["O", 0.9122, 0.8875, 0.529], ["N", 0.6963, 0.3565, 0.5539], ["Al", 0.1261, 0.5506, 0.7679], ["O", 0.5778, 0.4654, 0.8649], ["Al", 0.1293, 0.1327, 0.9281], ["B", 0.4731, 0.6894, 0.7959], ["B", 0.4871, 0.2154, 0.81], ["O", 0.0434, 0.2429, 0.7522], ["O", 0.8136, 0.0789, 0.529], ["O", 0.6442, 0.1153, 0.9885], ["N", 0.8269, 0.2087, 0.8815], ["N", 0.822, 0.4331, 0.9016], ["Al", 0.0866, 0.7367, 0.6073], ["N", 0.9521, 0.2974, 0.5128], ["O", 0.9806, 0.6888, 0.5148], ["O", 0.6222, 0.5742, 0.5337], ["Al", 0.9219, 0.9245, 0.9271], ["B", 0.0624, 0.3592, 0.8283], ["Al", 0.3056, 0.1629, 0.5464], ["Al", 0.8602, 0.4904, 0.7957], ["O", 0.4301, 0.959, 0.782], ["Al", 0.2652, 0.623, 0.8408], ["B", 0.0574, 0.5648, 0.674], ["O", 0.1293, 0.6218, 0.9857], ["Al", 0.0688, 0.1817, 0.5], ["O", 0.8976, 0.9849, 0.7321], ["O", 0.867, 0.7596, 0.7041], ["B", 0.8785, 0.3252, 0.8823], ["N", 0.0043, 0.7737, 0.9317], ["O", 0.3946, 0.1309, 0.8279], ["N", 0.3418, 0.561, 0.5293], ["B", 0.0626, 0.7347, 0.8918], ["B", 0.3969, 0.9558, 0.6636], ["O", 0.203, 0.9167, 0.7462], ["B", 0.6584, 0.6391, 0.9479], ["N", 0.4379, 0.336, 0.8096], ["B", 0.4747, 0.578, 0.6304], ["B", 0.8098, 0.4469, 0.9451], ["B", 0.7472, 0.7498, 0.6868], ["O", 0.545, 0.6758, 0.6126], ["B", 0.3587, 0.0182, 0.8124], ["Al", 0.5755, 0.4577, 0.8019], ["O", 0.5073, 0.4781, 0.7472], ["Al", 0.0954, 0.0063, 0.5902], ["O", 0.4608, 0.2752, 0.9711], ["N", 0.7209, 0.2098, 0.4692], ["O", 0.6118, 0.2647, 0.6362], ["O", 0.1292, 0.5445, 0.7115], ["B", 0.168, 0.9997, 0.7809], ["Al", 0.7192, 0.5447, 0.8753], ["Al", 0.608, 0.8571, 0.5237], ["N", 0.9458, 0.7889, 0.7749], ["N", 0.8841, 0.3772, 0.4391], ["N", 0.2402, 0.7379, 0.4843], ["O", 0.2794, 0.3512, 0.7269], ["N", 0.5479, 0.7073, 0.9612], ["Al", 0.7463, 0.9924, 0.6994], ["O", 0.1837, 0.859, 0.5898], ["O", 0.5694, 0.622, 0.8063], ["B", 0.71, 0.2658, 0.6611], ["N", 0.2399, 0.9594, 0.8214], ["Al", 0.7913, 0.2501, 0.5199], ["Al", 0.5927, 0.8319, 0.6209], ["O", 0.2702, 0.5153, 0.792], ["O", 0.69, 0.8709, 0.5763], ["O", 0.262, 0.9824, 0.6575]]}, "structure_after_r2scan": {"lattice_angstrom": [[10.88, 0.0, 0.0], [0.0, 10.88, 0.0], [0.0, 0.0, 31.695]], "sites_fractional": [["Si", 0.9576, 0.9925, 0.4221], ["Si", 0.2815, 0.2595, 0.4457], ["Si", 0.9785, 0.479, 0.4185], ["Si", 0.2622, 0.7736, 0.4281], ["Si", 0.4938, 0.9695, 0.4335], ["Si", 0.7668, 0.2622, 0.422], ["Si", 0.4625, 0.4643, 0.4192], ["Si", 0.7572, 0.7854, 0.4358], ["Si", 0.1372, 0.3624, 0.3907], ["Si", 0.3815, 0.1254, 0.3954], ["Si", 0.1123, 0.8755, 0.3877], ["Si", 0.3669, 0.6289, 0.3859], ["Si", 0.627, 0.3784, 0.3837], ["Si", 0.8673, 0.1282, 0.3763], ["Si", 0.6211, 0.8665, 0.3854], ["Si", 0.8697, 0.6422, 0.3906], ["Si", 0.0059, 0.2542, 0.342], ["Si", 0.2514, 0.0035, 0.3473], ["Si", 0.9992, 0.7496, 0.3432], ["Si", 0.2467, 0.4946, 0.344], ["Si", 0.4956, 0.246, 0.3449], ["Si", 0.7418, 0.9932, 0.3408], ["Si", 0.4972, 0.746, 0.3423], ["Si", 0.7523, 0.5084, 0.344], ["Si", 0.125, 0.125, 0.3004], ["Si", 0.375, 0.375, 0.3004], ["Si", 0.125, 0.625, 0.3004], ["Si", 0.375, 0.875, 0.3004], ["Si", 0.625, 0.125, 0.3004], ["Si", 0.875, 0.375, 0.3004], ["Si", 0.625, 0.625, 0.3004], ["Si", 0.875, 0.875, 0.3004], ["Si", 0.0, 0.0, 0.2574], ["Si", 0.25, 0.25, 0.2574], ["Si", 0.0, 0.5, 0.2574], ["Si", 0.25, 0.75, 0.2574], ["Si", 0.5, 0.0, 0.2574], ["Si", 0.75, 0.25, 0.2574], ["Si", 0.5, 0.5, 0.2574], ["Si", 0.75, 0.75, 0.2574], ["Si", 0.125, 0.375, 0.2145], ["Si", 0.375, 0.125, 0.2145], ["Si", 0.125, 0.875, 0.2145], ["Si", 0.375, 0.625, 0.2145], ["Si", 0.625, 0.375, 0.2145], ["Si", 0.875, 0.125, 0.2145], ["Si", 0.625, 0.875, 0.2145], ["Si", 0.875, 0.625, 0.2145], ["Si", 0.0, 0.25, 0.1716], ["Si", 0.25, 0.0, 0.1716], ["Si", 0.0, 0.75, 0.1716], ["Si", 0.25, 0.5, 0.1716], ["Si", 0.5, 0.25, 0.1716], ["Si", 0.75, 0.0, 0.1716], ["Si", 0.5, 0.75, 0.1716], ["Si", 0.75, 0.5, 0.1716], ["Si", 0.125, 0.125, 0.1287], ["Si", 0.375, 0.375, 0.1287], ["Si", 0.125, 0.625, 0.1287], ["Si", 0.375, 0.875, 0.1287], ["Si", 0.625, 0.125, 0.1287], ["Si", 0.875, 0.375, 0.1287], ["Si", 0.625, 0.625, 0.1287], ["Si", 0.875, 0.875, 0.1287], ["Si", 0.0033, 0.9995, 0.0832], ["Si", 0.25, 0.2494, 0.0843], ["Si", 0.0036, 0.5008, 0.0845], ["Si", 0.2444, 0.7525, 0.0836], ["Si", 0.5061, 0.993, 0.0888], ["Si", 0.7504, 0.251, 0.0888], ["Si", 0.497, 0.5011, 0.0854], ["Si", 0.7546, 0.7478, 0.085], ["Si", 0.1221, 0.3721, 0.0393], ["Si", 0.3866, 0.1178, 0.0474], ["Si", 0.1235, 0.8764, 0.0343], ["Si", 0.3687, 0.6235, 0.0417], ["Si", 0.6244, 0.3697, 0.046], ["Si", 0.8779, 0.1366, 0.0456], ["Si", 0.6291, 0.8744, 0.0437], ["Si", 0.888, 0.6357, 0.0399], ["Si", 0.9684, 0.2739, 0.9962], ["Si", 0.2857, 0.9867, 0.0008], ["Si", 0.0277, 0.7278, 0.9846], ["Si", 0.2288, 0.515, 0.9974], ["Si", 0.5364, 0.2113, 0.0052], ["Si", 0.7482, 0.018, 0.0056], ["Si", 0.4781, 0.7722, 0.0037], ["Si", 0.7712, 0.4816, 0.0104], ["B", 0.5518, 0.7436, 0.9181], ["B", 0.94, 0.3626, 0.4774], ["O", 0.4353, 0.2934, 0.885], ["Al", 0.4731, 0.6091, 0.5531], ["O", 0.1746, 0.3773, 0.569], ["N", 0.4069, 0.5709, 0.6653], ["Al", 0.5026, 0.5999, 0.7114], ["B", 0.9369, 0.9041, 0.7614], ["N", 0.8861, 0.5578, 0.7447], ["N", 0.327, 0.4798, 0.8699], ["B", 0.2754, 0.6263, 0.5009], ["Al", 0.3239, 0.406, 0.5569], ["O", 0.7588, 0.1223, 0.6652], ["N", 0.6153, 0.99, 0.7381], ["N", 0.9919, 0.7828, 0.8475], ["O", 0.7009, 0.8284, 0.8208], ["N", 0.6661, 0.6268, 0.6952], ["Al", 0.5479, 0.3224, 0.5843], ["N", 0.713, 0.8403, 0.6572], ["O", 0.017, 0.2006, 0.955], ["Al", 0.2477, 0.021, 0.7106], ["Al", 0.2518, 0.5192, 0.6637], ["B", 0.7087, 0.6204, 0.504], ["Al", 0.2938, 0.2683, 0.8475], ["B", 0.6958, 0.2485, 0.7862], ["O", 0.2291, 0.2068, 0.8954], ["N", 0.6927, 0.7323, 0.4842], ["Al", 0.9001, 0.1254, 0.6355], ["B", 0.9299, 0.7561, 0.5425], ["O", 0.3851, 0.8801, 0.9822], ["Al", 0.7852, 0.5037, 0.6987], ["N", 0.7733, 0.3512, 0.6718], ["N", 0.5102, 0.8486, 0.8953], ["O", 0.2178, 0.3597, 0.6516], ["Al", 0.2745, 0.7958, 0.7777], ["B", 0.8948, 0.3631, 0.6538], ["O", 0.3188, 0.9806, 0.5372], ["N", 0.1359, 0.6847, 0.7909], ["B", 0.4664, 0.9554, 0.9093], ["N", 0.2778, 0.4555, 0.9513], ["B", 0.9304, 0.5628, 0.5026], ["N", 0.2281, 0.2044, 0.4938], ["Al", 0.349, 0.3972, 0.7609], ["N", 0.77, 0.1519, 0.768], ["O", 0.3626, 0.7114, 0.8191], ["B", 0.2899, 0.4801, 0.912], ["N", 0.7835, 0.9571, 0.8901], ["N", 0.923, 0.731, 0.5863], ["B", 0.2342, 0.2788, 0.6852], ["O", 0.0267, 0.0436, 0.5366], ["N", 0.4497, 0.7793, 0.5402], ["N", 0.942, 0.9805, 0.6158], ["N", 0.4062, 0.9646, 0.7029], ["O", 0.8035, 0.5877, 0.8308], ["N", 0.8635, 0.3831, 0.9794], ["B", 0.655, 0.0834, 0.767], ["N", 0.2118, 0.154, 0.6776], ["O", 0.4117, 0.2555, 0.5585], ["N", 0.5703, 0.9681, 0.4827], ["B", 0.1315, 0.2092, 0.7737], ["N", 0.83, 0.9238, 0.4453], ["N", 0.4421, 0.8948, 0.6242], ["O", 0.8444, 0.9511, 0.9733], ["Al", 0.067, 0.9452, 0.8457], ["B", 0.9098, 0.9937, 0.5299], ["O", 0.0068, 0.4869, 0.4777], ["N", 0.3668, 0.8827, 0.443], ["N", 0.5835, 0.1683, 0.7923], ["Al", 0.8305, 0.7452, 0.8227], ["N", 0.7114, 0.3764, 0.7905], ["O", 0.4149, 0.7074, 0.7491], ["O", 0.1467, 0.6479, 0.88], ["B", 0.221, 0.0884, 0.6395], ["N", 0.3819, 0.3758, 0.4494], ["N", 0.6631, 0.6804, 0.9002], ["Al", 0.3467, 0.8687, 0.5782], ["O", 0.2465, 0.0745, 0.9596], ["B", 0.8905, 0.6847, 0.738], ["Al", 0.8257, 0.8577, 0.6067], ["N", 0.8044, 0.5304, 0.5114], ["O", 0.0277, 0.0757, 0.456], ["B", 0.4856, 0.9659, 0.7377], ["Al", 0.9221, 0.113, 0.7589], ["N", 0.1524, 0.2664, 0.813], ["O", 0.9797, 0.3106, 0.8608], ["O", 0.2009, 0.1015, 0.7611], ["N", 0.0104, 0.9874, 0.7889], ["N", 0.452, 0.4664, 0.5928], ["N", 0.9669, 0.2757, 0.6319], ["Al", 0.3679, 0.2035, 0.928], ["B", 0.7088, 0.4573, 0.5334], ["O", 0.9325, 0.4906, 0.6637], ["O", 0.0436, 0.005, 0.897], ["N", 0.1235, 0.6012, 0.6388], ["B", 0.0315, 0.7434, 0.8049], ["Al", 0.7224, 0.0341, 0.4726], ["N", 0.1905, 0.1233, 0.5971], ["O", 0.0058, 0.436, 0.8008], ["B", 0.787, 0.08, 0.8827], ["Al", 0.6684, 0.8491, 0.8726], ["N", 0.723, 0.5354, 0.961], ["B", 0.4483, 0.4119, 0.8713], ["Al", 0.1233, 0.2879, 0.6085], ["Al", 0.3532, 0.8573, 0.4985], ["O", 0.4422, 0.0658, 0.9113], ["O", 0.8992, 0.8705, 0.5276], ["N", 0.6884, 0.3417, 0.5501], ["Al", 0.0977, 0.5319, 0.7631], ["O", 0.5604, 0.4606, 0.8594], ["Al", 0.1233, 0.1238, 0.9262], ["B", 0.4537, 0.6755, 0.7903], ["B", 0.4674, 0.2029, 0.8052], ["O", 0.0276, 0.2267, 0.7497], ["O", 0.8058, 0.0639, 0.5261], ["O", 0.641, 0.1131, 0.9865], ["N", 0.7986, 0.1963, 0.877], ["N", 0.8101, 0.4198, 0.8984], ["Al", 0.0787, 0.7134, 0.6023], ["N", 0.9465, 0.2826, 0.511], ["O", 0.9758, 0.6738, 0.513], ["O", 0.6143, 0.5572, 0.5282], ["Al", 0.9127, 0.9166, 0.9256], ["B", 0.0457, 0.3371, 0.8264], ["Al", 0.3013, 0.1444, 0.5417], ["Al", 0.8446, 0.4752, 0.7928], ["O", 0.4135, 0.9458, 0.7781], ["Al", 0.2427, 0.5996, 0.8354], ["B", 0.0492, 0.5439, 0.6692], ["O", 0.1299, 0.6205, 0.9826], ["Al", 0.0641, 0.1683, 0.4972], ["O", 0.8816, 0.9681, 0.7282], ["O", 0.8614, 0.7371, 0.6997], ["B", 0.86, 0.3081, 0.8796], ["N", 0.9972, 0.7659, 0.9297], ["O", 0.3766, 0.1187, 0.8235], ["N", 0.3322, 0.5468, 0.5256], ["B", 0.051, 0.7221, 0.8898], ["B", 0.3829, 0.9369, 0.6597], ["O", 0.1821, 0.8978, 0.7423], ["B", 0.6551, 0.6328, 0.9459], ["N", 0.4216, 0.3247, 0.806], ["B", 0.4679, 0.5589, 0.6256], ["B", 0.807, 0.4398, 0.9423], ["B", 0.7384, 0.7302, 0.6839], ["O", 0.5415, 0.6554, 0.6084], ["B", 0.3415, 0.0051, 0.8083], ["Al", 0.5584, 0.4482, 0.7971], ["O", 0.4874, 0.4638, 0.7429], ["Al", 0.0875, 0.9856, 0.5851], ["O", 0.4545, 0.2639, 0.9674], ["N", 0.7155, 0.1969, 0.4662], ["O", 0.6026, 0.2494, 0.6316], ["O", 0.1191, 0.5221, 0.7068], ["B", 0.1501, 0.983, 0.7774], ["Al", 0.7051, 0.5314, 0.8734], ["Al", 0.6034, 0.8424, 0.5205], ["N", 0.9273, 0.774, 0.7719], ["N", 0.8822, 0.3647, 0.4372], ["N", 0.2362, 0.7274, 0.481], ["O", 0.2714, 0.322, 0.7225], ["N", 0.5475, 0.7027, 0.9602], ["Al", 0.7313, 0.9756, 0.6953], ["O", 0.1751, 0.8367, 0.585], ["O", 0.5546, 0.613, 0.7988], ["B", 0.6997, 0.2488, 0.6569], ["N", 0.2235, 0.943, 0.8172], ["Al", 0.7852, 0.2346, 0.5169], ["Al", 0.5837, 0.8118, 0.6173], ["O", 0.2456, 0.4963, 0.7855], ["O", 0.6819, 0.855, 0.5738], ["O", 0.2479, 0.963, 0.6523]]}, "definitions": "The barrier for holes is the channel's valence edge less the insulator's, and that for electrons is the insulator's conduction edge less the channel's. By our own rule, the glass's valence edge passes over one filled level for every 20 anions, which in oxides usually puts it 0.2 to 0.7 eV under the highest, and with nitrogen can put it further. Its conduction edge passes over up to as many empty levels that are spread over fewer than ten atoms.", "run_times": ["r²SCAN and HSE06 on the channel's crystal in our DFT code (8 atoms): 26 s on 16 vCPUs (Intel Xeon).", "melt, quench and vibrations of the glass with PET-MAD, 6 runs (141 atoms): 1,379 to 2,141 s each on 4 vCPUs (Intel Xeon).", "r²SCAN relaxation of the glass in our DFT code, 6 runs (141 atoms): 123 to 477 s each on 16 vCPUs (AMD EPYC, Intel Xeon).", "levels of the glass in our DFT code, once with HSE06 and twice with dielectric-dependent PBE0, 6 runs (141 atoms): 166 to 374 s each on 16 vCPUs (AMD EPYC, Intel Xeon).", "melt and quench of the insulator on the channel with PET-MAD, 10 runs (259 atoms): 639 to 1,161 s each on 16 vCPUs (AMD EPYC, Intel Xeon).", "r²SCAN relaxation of the stack in our DFT code, 10 runs (259 atoms): 107 to 294 s each on 16 vCPUs (AMD EPYC, Intel Xeon)."]}